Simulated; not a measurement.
{"formula": "CaRh3B2", "space_group": "P6/mmm", "property": "vacancy", "of": {"defect": "B vacancy", "charge": 0}, "method": {"name": "r²SCAN supercell, relaxed in a fixed cell", "program": "dft", "known_error": "In 25 pure metals the vacancy's energy was 0.3 eV from the measured one on average and up to 1.1 eV off; no alloy or metallic compound was checked, and of magnetic compounds only two oxides, whose O vacancies were 0.3 and 0.9 eV too high."}, "notes": ["It is in a supercell of 54 atoms that repeats every 9.6 Å.", "In the compound the chemical potential of B is at most its element's, and wherever it is lower, the vacancy costs less by as much."], "caution": "Some of these results are doubtful; see the notes after them.", "structure": {"cell": {"a": 5.56, "c": 2.914}, "sites": [["Ca", "1a", 0, 0, 0], ["Rh", "3g", 0.5, 0, 0.5], ["B", "2c", "1/3", "2/3", 0]], "relaxed_in": "r²SCAN", "starting_structure": "a measured one from the Crystallography Open Database"}, "values": {"formation_energy_with_its_atom_put_in_its_element_eV": 0.98, "the_same_with_no_atom_moved_eV": 1.32, "element_as": "α-rhombohedral B (space group R-3m)", "change_of_net_moment_muB": 0.0}, "ground_state": {"method": "r²SCAN", "program": "dft", "energy_above_hull_meV_per_atom": 0, "magnetic_order": "none"}, "notes_on_the_results": {"notes": ["Relaxing moves the nearest atoms: 6 Rh by 0.04 Å outwards.", "The defect shifts the Fermi level of so small a cell, so the energy can lie 0.5 eV above a lone defect's.", "A learned potential (PET-OMat) gave DFT its first guess, and found no other low minimum by pushing the atoms around this vacancy."]}, "run_times": {"this_property": ["The learned potential PET-OMat, relaxations of a supercell with a vacancy (53 atoms, 1 defect position): 34 s on 16 vCPUs (AMD EPYC).", "r²SCAN relaxation in a fixed cell, 2 runs (25 k-points, 4 steps): 23 s (53 atoms) and 23 s (54 atoms) on 16 vCPUs (Intel Xeon).", "r²SCAN single point, 4 runs: from 12 s (6 atoms, 1,944 k-points) to 1.7 min (53 atoms, 6×6×6 k-mesh) on 16 vCPUs, summing to 3.2 min.", "r²SCAN single point, 2 runs: 13 s (6 atoms, 225 k-points) and 65 s (53 atoms, 25 k-points) on 4 vCPUs (Intel Xeon).", "Together these used 77 vCPU-minutes.", "Its runs, timed or not, include those on the perfect crystal, but not any shared ones behind its element's energy."]}}